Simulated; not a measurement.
{"formula": "C16H19NO3S", "space_group": "P2_1", "property": "Bader charges", "method": {"name": "r²SCAN+rVV10, with Bader's analysis of the density", "program": "our DFT code", "known_error": "In our tests on over 100 crystals, our DFT code's and VASP's mean charges of an element differed by 0.01 e in the median, and by about 0.3 e at most, in perchlorates, where our DFT code's match a calculation with all the electrons."}, "notes": ["Sites are numbered by element in the order of the structure's list, and are given only where an element's atoms differ by 0.05 e or more.", "A Bader charge is not an oxidation state: in a salt it's usually smaller, and in an alloy it also counts how the atoms share the space.", "Our own script averages the atoms' charges, and gives any maximum of the density on a bond between two like atoms of a non-metal or metalloid to those atoms.", "The remaining notes are on the crystal's structure and ground state.", "In a crystal of molecules, the gap in r²SCAN+rVV10 was typically 35 to 45% narrower than by G₀W₀ in our tests."], "structure": {"cell": {"a": 10.991, "b": 5.981, "c": 11.206, "beta": 107.25}, "sites": [["C", "2a", 0.0121, 0, 0.3101], ["C", "2a", 0.0091, 0.0586, 0.8441], ["C", "2a", 0.0522, 0.6178, 0.3899], ["C", "2a", 0.0561, 0.1185, 0.7329], ["C", "2a", 0.1036, 0.1123, 0.9685], ["C", "2a", 0.1085, 0.3581, 0.7435], ["C", "2a", 0.185, 0.3063, 0.9742], ["C", "2a", 0.1867, 0.4248, 0.8725], ["C", "2a", 0.2683, 0.6265, 0.8827], ["C", "2a", 0.3278, 0.8388, 0.4], ["C", "2a", 0.3437, 0.9835, 0.3085], ["C", "2a", 0.3808, 0.6246, 0.4138], ["C", "2a", 0.4148, 0.9142, 0.2315], ["C", "2a", 0.4509, 0.5584, 0.3355], ["C", "2a", 0.45, 0.1272, 0.8357], ["C", "2a", 0.4697, 0.7019, 0.244], ["H", "2a", 0.008, 0.6603, 0.6534], ["H", "2a", 0.0177, 0.3825, 0.1567], ["H", "2a", 0.0226, 0.5495, 0.4669], ["H", "2a", 0.062, 0.0266, 0.24], ["H", "2a", 0.0759, 0.6574, 0.1588], ["H", "2a", 0.1338, 0.5202, 0.3822], ["H", "2a", 0.1303, 0.0021, 0.726], ["H", "2a", 0.1672, 0.3769, 0.6802], ["H", "2a", 0.2106, 0.7707, 0.8405], ["H", "2a", 0.2441, 0.3558, 0.0665], ["H", "2a", 0.301, 0.1483, 0.2981], ["H", "2a", 0.3188, 0.6664, 0.9796], ["H", "2a", 0.3357, 0.6043, 0.8287], ["H", "2a", 0.3682, 0.513, 0.4855], ["H", "2a", 0.3509, 0.1075, 0.7787], ["H", "2a", 0.427, 1.0268, 0.1598], ["H", "2a", 0.4529, 0.2462, 0.9103], ["H", "2a", 0.4807, 0.9639, 0.8778], ["H", "2a", 0.4939, 0.3935, 0.3465], ["O", "2a", 0.1085, 0.0016, 0.062], ["O", "2a", 0.2346, 0.161, 0.5043], ["O", "2a", 0.2629, 0.7817, 0.6023], ["N", "2a", 0.0852, 0.857, 0.4136], ["S", "2a", 0.2308, 0.921, 0.4923]], "relaxed_in": "r²SCAN+rVV10", "starting_structure": "a measured one from the Crystallography Open Database"}, "values": {"mean_charges_e": {"C": 0.08, "H": 0.05, "O": -1.33, "N": -1.38, "S": 3.19}, "charges_of_unlike_sites_e": {"C1": 0.31, "C2": -0.04, "C3": 0.3, "C4": 0.04, "C5": 1.0, "C6": 0.03, "C7": -0.04, "C8": -0.04, "C9": -0.02, "C10": -0.22, "C11": 0.0, "C12": -0.03, "C13": -0.02, "C14": -0.03, "C15": -0.01, "C16": -0.01, "H1": 0.05, "H2": 0.04, "H3": 0.06, "H4": 0.08, "H5": 0.07, "H6": 0.05, "H7": 0.02, "H8": 0.06, "H9": 0.04, "H10": 0.05, "H11": 0.08, "H12": 0.03, "H13": 0.05, "H14": 0.11, "H15": 0.05, "H16": 0.04, "H17": 0.01, "H18": 0.02, "H19": 0.07, "O1": -1.21, "O2": -1.39, "O3": -1.39}, "mean_basin_volumes_Å3": {"C": 9.6, "H": 6.5, "O": 18.3, "N": 10.7, "S": 5.4}}, "ground_state": {"method": "r²SCAN+rVV10", "program": "our DFT code", "energy_above_hull_meV_per_atom": 184, "magnetic_order": "none"}, "notes_on_the_results": {"notes": ["The remaining notes are on the crystal's structure and ground state.", "Its volume ends 6% smaller than in the measured structure from which it began. The calculation leaves out thermal and zero-point expansion."]}, "run_times": {"this_property": ["Our DFT code, r²SCAN+rVV10 single point with Bader charges (80 atoms, 60 k-points): 40 s on 16 vCPUs (Intel Xeon)."]}}